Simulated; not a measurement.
{"formula": "C6H16Cl2GeP2", "space_group": "C2/c", "property": "spin–orbit splittings at the band edges", "method": {"name": "r²SCAN with spin–orbit coupling", "program": "dft", "known_error": "In our tests on 11 semiconductors with no atom heavier than tellurium, r²SCAN's split-off energies were typically 5% under the measured ones (in Carrier and Wei, arXiv:cond-mat/0403409), while its gaps are usually too narrow, and its spin splittings have had only one test against measurement (Sakano et al., arXiv:1205.3005)."}, "notes": ["The bands, and so the gap, were made self-consistent with spin–orbit coupling, with no atom moved.", "The crystal has an inversion, which with time reversal keeps every level twofold, so no band's spins are split.", "Coordinates of k are in the reciprocal axes of the conventional cell.", "The remaining notes are on the crystal's structure and ground state.", "In a crystal of molecules, the gap in r²SCAN+rVV10 was typically 35 to 45% narrower than by G₀W₀ in our tests."], "structure": {"cell": {"a": 9.556, "b": 10.5, "c": 12.06, "beta": 111.23}, "sites": [["Ge", "4e", 0, 0.0139, 0.25], ["C", "8f", 0.0249, 0.2211, 0.0187], ["C", "8f", 0.0789, 0.3357, 0.2478], ["C", "8f", 0.1926, 0.3223, 0.7947], ["P", "8f", 0.109, 0.1902, 0.1759], ["H", "8f", 0.0402, 0.1381, 0.9699], ["H", "8f", 0.0818, 0.3039, 0.9994], ["H", "8f", 0.0941, 0.2418, 0.5055], ["H", "8f", 0.096, 0.4166, 0.1968], ["H", "8f", 0.1328, 0.344, 0.7011], ["H", "8f", 0.1644, 0.3403, 0.3375], ["H", "8f", 0.1536, 0.2318, 0.8179], ["H", "8f", 0.1755, 0.398, 0.8506], ["Cl", "8f", 0.2391, 0.0366, 0.4391]], "relaxed_in": "r²SCAN+rVV10", "starting_structure": "a measured one from the Crystallography Open Database"}, "values": {"r²SCAN_gap_without_the_coupling_eV": 4.03, "r²SCAN_gap_with_the_coupling_eV": 4.02, "valence_top_at": "near k = (0.08, 0, −0.42)", "conduction_bottom_at": "near k = (0.31, 0, 0.17)", "valence_spin_splitting_meV": 0, "valence_spin_splitting_coefficient_α_eV_Å": 0, "conduction_spin_splitting_meV": 0, "conduction_spin_splitting_coefficient_α_eV_Å": 0}, "ground_state": {"method": "r²SCAN+rVV10", "program": "dft", "energy_above_hull_meV_per_atom": 22, "magnetic_order": "none"}, "notes_on_the_results": {"notes": ["Without the coupling, neither edge is a threefold level that lies clear of the other bands, so no split-off energy is given."]}, "run_times": {"this_property": ["r²SCAN single point, 2 runs (54 atoms): 7 s (24 k-points) and 11 s (72 k-points) on 16 vCPUs.", "r²SCAN single point with band energies, 3 runs (54 atoms, 24 k-points): from 6 s (bands at 11 k-points) to 17 s (bands at 53 k-points) on 16 vCPUs (AMD EPYC), summing to 35 s.", "r²SCAN+SOC single point with band energies (54 atoms, 24 k-points, with a search for the band edges over many further k-points): 25 s on 16 vCPUs (AMD EPYC).", "Together these used 21 vCPU-minutes."]}}